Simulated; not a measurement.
{"formula": "Mo2B3", "space_group": "Cmcm", "property": "surface energy and work function", "of": {"face": "(1 3 1)", "termination": "B, with MoB at 0.16 Å, B at 0.29 Å and Mo at 0.42 Å beneath it as cut"}, "method": {"name": "r²SCAN on a slab", "program": "dft", "known_error": "In our r²SCAN tests, work functions were 0.2 eV too low on average and up to 0.7 (37 faces of 16 crystals), and five elements' mean surface energies within 21% of measurement; compounds' are untested."}, "notes": ["The surface stress is rough: in our test on one face of a metal, it went from 0.8 to 1.9 N/m with the mesh and the thickness.", "The slab is bare and stoichiometric. A learned potential (PET-OMat) chose its cut and starting positions, from which r²SCAN relaxed it. A reconstruction may have been missed, and no other thickness was tried."], "values": {"surface_energy_J_per_m2": 1.72, "work_function_eV": 4.83, "tensile_surface_stress_averaged_over_directions_N_per_m": 5.4, "outer_atoms_move_out_from_slab_middle_A": {"B": -0.08}}, "structure": {"cell": {"a": 3.193, "b": 19.1, "c": 3.067}, "sites": [["Mo", "4c", 0, 0.0704, 0.25], ["Mo", "4c", 0, 0.8, 0.25], ["B", "4c", 0, 0.3835, 0.25], ["B", "4c", 0, 0.4771, 0.25], ["B", "4c", 0, 0.6698, 0.25]], "relaxed_in": "r²SCAN", "starting_structure": "a guess, made by putting other elements into another crystal's structure, and relaxing or resizing it with learned potentials", "slab": {"atoms": 50, "thickness_A": 10.4, "surface_cell": {"a": 4.43, "b": 10.16, "gamma": 84.5}}}, "ground_state": {"method": "r²SCAN", "program": "dft", "energy_above_hull_meV_per_atom": 89, "magnetic_order": "none"}, "notes_on_the_results": {"notes": ["The cut breaks 40.2 Mo–B (2.26 to 2.48 Å), 29.0 Mo–Mo (2.91 to 3.19 Å) and 6.7 B–B (1.77 to 1.84 Å) bonds per nm², for the two new faces together."]}, "run_times": {"this_property": ["The learned potential PET-OMat, first guess at the structure, which DFT may not use (10 atoms): 8 s on 4 vCPUs (Intel Xeon).", "The learned potential PET-OMat, screening and relaxations of candidate slabs, 3 runs (at most 112 atoms): from 29 s (1 face) to 3.4 min (14 faces) on 16 vCPUs (AMD EPYC), summing to 4.9 min.", "r²SCAN relaxation in a fixed cell, 3 runs (cell with vacuum): from 17 s (20 atoms, 144 k-points, 7 steps) to 63 s (50 atoms, 36 k-points, 8 steps) on 16 vCPUs (AMD EPYC), summing to 2.0 min.", "r²SCAN single point, 6 runs: from 14 s (10 atoms, 2,142 k-points) to 48 s (50 atoms, 78 k-points, cell with vacuum) on 16 vCPUs (AMD EPYC), summing to 2.6 min.", "Together these used 2.6 vCPU-hours.", "These runs were for 3 cuts of its faces together."]}}